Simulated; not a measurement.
{"film": "amorphous In–Ga–Zn oxide (In:Ga:Zn = 1:2:1)", "defect": "none", "method": "Plane-wave PAW DFT in VASP 6.6.1, with the potentials In_d, Ga_d_GW, Zn, O and H, at 450 eV, in a periodic amorphous cell of about 72 metal atoms, made self-consistent at the one k-point (¼, ¼, ¼). Each run begins with a rough one in PBEsol, which in a charged cell gives a BRMIX warning, as it starts from neutral atoms. Every run is a single point at a structure that r²SCAN relaxed in our DFT code, in a cell that a learned potential had quenched. The O K edge is the absorption of X-rays by one O's 1s electron, in the dipole approximation, as the mean of three polarisations. The cell is made self-consistent, without spin, with a whole 1s electron or half of one taken from that O and from the cell, in the meta-GGA r²SCAN or LAK. With that density held, the empty levels are found at four special k-points. A line's energy is its level, plus the cost in total energy of the whole hole in the same functional, plus one constant for each method, which puts crystalline ZnO's highest peak at 537.6 eV, the median of seven published spectra, which span 1.1 eV. Lines are Gaussians, 1 eV wide at half height, and there are no vibrations or excitations of a second electron. Everything is for 528 to 548 eV. The edge is where the cross-section first reaches 0.25 Mb, the mean energy is weighted by it, and a peak is a maximum that stands out by 3% of the highest. An initial-state shift is the depth of r²SCAN's 1s level with no hole, less the mean in the perfect cell. The O were drawn at random. In, Ga and Zn count as bonded to O within 2.65, 2.35 and 2.5 Å, and to H within 2.45, 2.2 and 2.25, and H to O within 1.3.", "film's_making": "The film is modelled by 8 cubic, periodic and stoichiometric cells of 171 atoms, with no surface and no hydrogen of their own. A learned potential cooled each from a melt, at 10 K/ps from 1,900 to 700 K, at no pressure. r²SCAN relaxed the cells to zero pressure, though a cube keeps a shear stress of about 1 GPa, and aged them: it put a vacancy (neutral, and +2) or a proton at each O, or a hydride beside each metal atom, relaxed, undid that and relaxed again, and kept any form that was over 0.04 eV lower with no O–O or metal–metal bond. A wider search can still find lower ones. A sputtered or ALD film isn't made so, and its structure may differ.", "known_errors": "At three sites in r²SCAN with a whole hole, a 3×3×3 mesh in place of the four k-points changed the cross-section by 1% on average, and moved the edge and peaks by at most 0.1 eV, though a faint peak can come or go. No larger cell was tried, and no second code has repeated a spectrum.", "lab_check": "Six measured peaks of crystalline β-Ga₂O₃, In₂O₃ and Mg(OH)₂ were compared with our nearest ones. On the scale that we had fixed beforehand, from the highest peaks of ZnO and MgO, r²SCAN's with a whole hole were 1.0 eV off on average, or 30% of the peaks' spacing, which misses our bar of 15%. That matched different peaks of MgO, so after seeing the spectra we set the scale here on ZnO alone. On it the miss is 0.5 eV (15%) with a whole hole in either functional, which is no fresh test. Half a hole does as well on the oxides, but gives no separate first peak in the hydroxide. The heights weren't checked, and we found no measured spectrum of a film like these or of a defect.", "series": "O K edges: perfect cells of amorphous In–Ga–Zn oxide (In:Ga:Zn = 1:2:1)", "cell": {"name": "cell 5", "atoms": "In18 Ga36 Zn18 O99", "side_Å": 13.03, "film's_density_g/cm³": 5.66}, "atoms": [{"O": "atom 110", "neighbours_(and_how_many_O_each_metal_has)": "Ga at 1.82 Å (4 O), Ga at 1.85 Å (4 O), Zn at 1.97 Å (4 O)", "initial-state_shift_in_r²SCAN_eV": -0.17, "cross-section_in_Mb_at_every_0.5_eV_from_528_eV": {"r²SCAN, whole hole": "0.00 0.00 0.00 0.00 0.00 0.00 0.01 0.04 0.14 0.28 0.42 0.57 0.80 0.99 1.08 0.96 0.74 0.71 0.83 0.95 0.92 0.78 0.68 0.63 0.64 0.62 0.55 0.47 0.41 0.35 0.35 0.37 0.37 0.40 0.43 0.42 0.43 0.43 0.45 0.48 0.45"}, "peaks_in_eV_(and_Mb)": {"r²SCAN, whole hole": "535.0 (1.08), 537.6 (0.96)", "r²SCAN, half a hole": "535.1 (1.10), 537.6 (1.14), 540.3 (0.89), 547.2 (0.56)", "LAK, whole hole": "534.7 (0.99), 537.4 (0.92), 547.4 (0.46)"}, "edge_eV": {"r²SCAN, whole hole": 532.39, "r²SCAN, half a hole": 532.74, "LAK, whole hole": 532.23}, "mean_energy_eV": {"r²SCAN, whole hole": 539.09, "r²SCAN, half a hole": 539.55, "LAK, whole hole": 539.01}}, {"O": "atom 79", "neighbours_(and_how_many_O_each_metal_has)": "Ga at 1.80 Å (4 O), Ga at 1.83 Å (4 O), Zn at 1.94 Å (4 O)", "initial-state_shift_in_r²SCAN_eV": 0.0, "cross-section_in_Mb_at_every_0.5_eV_from_528_eV": {"r²SCAN, whole hole": "0.00 0.00 0.00 0.00 0.00 0.00 0.00 0.02 0.09 0.23 0.40 0.57 0.66 0.66 0.83 1.07 1.09 1.04 1.02 0.92 0.87 0.84 0.75 0.62 0.52 0.49 0.53 0.53 0.50 0.43 0.39 0.40 0.42 0.41 0.39 0.38 0.36 0.35 0.34 0.32 0.31"}, "peaks_in_eV_(and_Mb)": {"r²SCAN, whole hole": "535.7 (1.11), 541.3 (0.54)", "r²SCAN, half a hole": "536.4 (1.16), 538.3 (1.13), 541.2 (0.74)", "LAK, whole hole": "535.7 (1.05), 541.2 (0.52)"}, "edge_eV": {"r²SCAN, whole hole": 532.57, "r²SCAN, half a hole": 532.69, "LAK, whole hole": 532.42}, "mean_energy_eV": {"r²SCAN, whole hole": 538.98, "r²SCAN, half a hole": 539.48, "LAK, whole hole": 538.91}}, {"O": "atom 167", "neighbours_(and_how_many_O_each_metal_has)": "Ga at 1.84 Å (4 O), Ga at 1.88 Å (5 O), In at 2.18 Å (5 O)", "initial-state_shift_in_r²SCAN_eV": 0.08, "cross-section_in_Mb_at_every_0.5_eV_from_528_eV": {"r²SCAN, whole hole": "0.00 0.00 0.00 0.00 0.00 0.00 0.02 0.07 0.23 0.58 0.87 0.81 0.68 0.64 0.69 0.81 0.85 0.87 0.86 0.89 0.95 0.84 0.65 0.62 0.64 0.59 0.51 0.45 0.37 0.34 0.34 0.33 0.35 0.36 0.39 0.42 0.40 0.36 0.32 0.30 0.29"}, "peaks_in_eV_(and_Mb)": {"r²SCAN, whole hole": "533.1 (0.89), 538.0 (0.95), 539.9 (0.64), 545.5 (0.42)", "r²SCAN, half a hole": "536.0 (0.92), 538.1 (1.15), 545.6 (0.50)", "LAK, whole hole": "532.9 (0.80), 535.8 (0.86), 538.0 (0.92), 545.5 (0.41)"}, "edge_eV": {"r²SCAN, whole hole": 532.04, "r²SCAN, half a hole": 531.98, "LAK, whole hole": 531.92}, "mean_energy_eV": {"r²SCAN, whole hole": 538.64, "r²SCAN, half a hole": 539.01, "LAK, whole hole": 538.61}}, {"O": "atom 83", "neighbours_(and_how_many_O_each_metal_has)": "Ga at 1.82 Å (4 O), Ga at 1.86 Å (4 O), In at 2.18 Å (5 O)", "initial-state_shift_in_r²SCAN_eV": 0.48, "cross-section_in_Mb_at_every_0.5_eV_from_528_eV": {"r²SCAN, whole hole": "0.00 0.00 0.00 0.00 0.00 0.00 0.00 0.01 0.04 0.13 0.38 0.77 1.24 1.56 1.37 1.11 1.05 0.91 0.79 0.65 0.46 0.37 0.39 0.43 0.42 0.41 0.44 0.46 0.44 0.40 0.38 0.38 0.39 0.38 0.39 0.41 0.38 0.33 0.33 0.37 0.39"}, "peaks_in_eV_(and_Mb)": {"r²SCAN, whole hole": "534.5 (1.56), 541.6 (0.46)", "r²SCAN, half a hole": "536.2 (1.38), 541.5 (0.58)", "LAK, whole hole": "534.4 (1.57), 541.6 (0.42)"}, "edge_eV": {"r²SCAN, whole hole": 532.79, "r²SCAN, half a hole": 532.8, "LAK, whole hole": 532.73}, "mean_energy_eV": {"r²SCAN, whole hole": 538.57, "r²SCAN, half a hole": 538.89, "LAK, whole hole": 538.52}}, {"O": "atom 146", "neighbours_(and_how_many_O_each_metal_has)": "Ga at 1.81 Å (4 O), Zn at 2.01 Å (4 O), Zn at 2.06 Å (5 O), In at 2.24 Å (7 O)", "initial-state_shift_in_r²SCAN_eV": -0.47, "cross-section_in_Mb_at_every_0.5_eV_from_528_eV": {"r²SCAN, whole hole": "0.00 0.00 0.00 0.00 0.00 0.00 0.02 0.07 0.17 0.35 0.61 0.74 0.64 0.61 0.66 0.85 1.04 0.98 0.89 0.81 0.83 0.84 0.83 0.86 0.84 0.73 0.62 0.53 0.45 0.41 0.40 0.39 0.39 0.37 0.36 0.35 0.32 0.29 0.28 0.27 0.26"}, "peaks_in_eV_(and_Mb)": {"r²SCAN, whole hole": "533.4 (0.74), 536.1 (1.04), 539.6 (0.87)", "r²SCAN, half a hole": "533.3 (0.63), 536.4 (1.01), 537.9 (1.00), 540.1 (1.09)", "LAK, whole hole": "533.3 (0.67), 535.9 (1.01), 539.6 (0.82)"}, "edge_eV": {"r²SCAN, whole hole": 532.26, "r²SCAN, half a hole": 532.21, "LAK, whole hole": 532.19}, "mean_energy_eV": {"r²SCAN, whole hole": 538.82, "r²SCAN, half a hole": 539.24, "LAK, whole hole": 538.79}}, {"O": "atom 94", "neighbours_(and_how_many_O_each_metal_has)": "Ga at 1.85 Å (4 O), In at 2.01 Å (5 O), In at 2.09 Å (5 O)", "initial-state_shift_in_r²SCAN_eV": -0.61, "cross-section_in_Mb_at_every_0.5_eV_from_528_eV": {"r²SCAN, whole hole": "0.00 0.00 0.00 0.00 0.00 0.01 0.03 0.10 0.23 0.41 0.56 0.67 0.80 0.88 0.76 0.61 0.63 0.76 0.88 0.89 0.85 0.83 0.75 0.66 0.59 0.57 0.59 0.58 0.51 0.42 0.39 0.42 0.42 0.38 0.35 0.35 0.36 0.34 0.32 0.34 0.34"}, "peaks_in_eV_(and_Mb)": {"r²SCAN, whole hole": "534.4 (0.88), 537.3 (0.90), 541.1 (0.59), 543.7 (0.42)", "r²SCAN, half a hole": "534.4 (0.87), 538.2 (1.04), 540.9 (0.81)", "LAK, whole hole": "534.4 (0.91), 537.3 (0.84), 543.6 (0.42)"}, "edge_eV": {"r²SCAN, whole hole": 532.06, "r²SCAN, half a hole": 531.93, "LAK, whole hole": 532.03}, "mean_energy_eV": {"r²SCAN, whole hole": 538.88, "r²SCAN, half a hole": 539.22, "LAK, whole hole": 538.87}}, {"O": "atom 118", "neighbours_(and_how_many_O_each_metal_has)": "Ga at 1.91 Å (4 O), Ga at 1.92 Å (4 O), In at 2.28 Å (5 O), In at 2.38 Å (6 O)", "initial-state_shift_in_r²SCAN_eV": 0.8, "cross-section_in_Mb_at_every_0.5_eV_from_528_eV": {"r²SCAN, whole hole": "0.00 0.00 0.00 0.00 0.00 0.00 0.00 0.01 0.05 0.27 0.72 1.08 1.22 1.03 0.89 0.88 0.83 0.78 0.74 0.73 0.77 0.87 0.85 0.69 0.57 0.48 0.39 0.36 0.39 0.39 0.37 0.36 0.34 0.34 0.34 0.37 0.40 0.37 0.33 0.31 0.32"}, "peaks_in_eV_(and_Mb)": {"r²SCAN, whole hole": "533.9 (1.22), 538.7 (0.89), 546.0 (0.40)", "r²SCAN, half a hole": "533.9 (0.97), 536.5 (1.06), 538.7 (1.04), 545.8 (0.44)", "LAK, whole hole": "533.9 (1.09), 538.7 (0.85), 542.3 (0.37), 546.0 (0.39)"}, "edge_eV": {"r²SCAN, whole hole": 532.47, "r²SCAN, half a hole": 532.32, "LAK, whole hole": 532.34}, "mean_energy_eV": {"r²SCAN, whole hole": 538.54, "r²SCAN, half a hole": 538.86, "LAK, whole hole": 538.52}}, {"O": "atom 143", "neighbours_(and_how_many_O_each_metal_has)": "Ga at 1.88 Å (4 O), Zn at 2.00 Å (4 O), Zn at 2.06 Å (4 O), In at 2.37 Å (7 O)", "initial-state_shift_in_r²SCAN_eV": -0.11, "cross-section_in_Mb_at_every_0.5_eV_from_528_eV": {"r²SCAN, whole hole": "0.00 0.00 0.00 0.00 0.00 0.01 0.03 0.08 0.17 0.31 0.57 0.88 1.04 1.12 1.02 0.88 0.84 0.89 1.03 1.16 1.11 0.86 0.56 0.39 0.35 0.33 0.31 0.34 0.35 0.35 0.33 0.34 0.39 0.40 0.36 0.32 0.31 0.31 0.32 0.35 0.33"}, "peaks_in_eV_(and_Mb)": {"r²SCAN, whole hole": "534.5 (1.12), 537.6 (1.17), 544.3 (0.40)", "r²SCAN, half a hole": "537.7 (1.56), 544.0 (0.48)", "LAK, whole hole": "534.5 (1.08), 537.6 (1.13), 544.2 (0.40)"}, "edge_eV": {"r²SCAN, whole hole": 532.34, "r²SCAN, half a hole": 532.33, "LAK, whole hole": 532.26}, "mean_energy_eV": {"r²SCAN, whole hole": 538.36, "r²SCAN, half a hole": 538.69, "LAK, whole hole": 538.31}}], "mean_spectrum_of_those_atoms": {"cross-section_in_Mb_at_every_0.5_eV_from_528_eV": {"r²SCAN, whole hole": "0.00 0.00 0.00 0.00 0.00 0.00 0.01 0.05 0.14 0.32 0.57 0.76 0.89 0.94 0.91 0.90 0.88 0.86 0.88 0.88 0.85 0.78 0.68 0.61 0.57 0.53 0.49 0.46 0.43 0.39 0.37 0.37 0.38 0.38 0.38 0.38 0.37 0.35 0.34 0.34 0.34", "r²SCAN, half a hole": "0.00 0.00 0.00 0.00 0.00 0.01 0.04 0.08 0.17 0.31 0.47 0.60 0.72 0.82 0.88 0.93 0.97 1.01 1.03 1.05 1.05 0.98 0.87 0.80 0.76 0.72 0.68 0.63 0.55 0.50 0.48 0.48 0.47 0.46 0.46 0.45 0.42 0.40 0.40 0.39 0.38", "LAK, whole hole": "0.00 0.00 0.00 0.00 0.00 0.00 0.02 0.06 0.17 0.36 0.58 0.74 0.87 0.93 0.90 0.88 0.86 0.83 0.85 0.84 0.80 0.73 0.64 0.59 0.55 0.51 0.47 0.44 0.41 0.38 0.37 0.37 0.38 0.37 0.37 0.37 0.36 0.34 0.33 0.34 0.33"}, "peaks_in_eV_(and_Mb)": {"r²SCAN, whole hole": "534.5 (0.94)", "r²SCAN, half a hole": "537.7 (1.06)", "LAK, whole hole": "534.5 (0.93)"}, "edge_eV": {"r²SCAN, whole hole": 532.34, "r²SCAN, half a hole": 532.3, "LAK, whole hole": 532.24}, "mean_energy_eV": {"r²SCAN, whole hole": 538.74, "r²SCAN, half a hole": 539.12, "LAK, whole hole": 538.69}}, "run_times": ["r²SCAN ground state, with core levels and field gradients, in VASP (171 atoms): 551 s on 16 vCPUs (AMD EPYC).", "r²SCAN single point with a core hole, and its absorption at that density, in VASP, 8 runs (171 atoms): 1,434 to 3,274 s each on 16 vCPUs (AMD EPYC, Intel Xeon).", "r²SCAN single point with half a core hole, and its absorption at that density, in VASP, 8 runs (171 atoms): 1,496 to 3,469 s each on 16 vCPUs (AMD EPYC, Intel Xeon).", "LAK single point with a core hole, and its absorption at that density, in VASP, 8 runs (171 atoms): 1,566 to 2,719 s each on 16 vCPUs (AMD EPYC, Intel Xeon).", "LAK ground state, with core levels and field gradients, in VASP (171 atoms): 712 s on 16 vCPUs (Intel Xeon)."]}